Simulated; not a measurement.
{"formula": "CaCo2As2", "space_group": "I4/mmm", "property": "surface energy and work function", "of": {"face": "(0 0 1)", "termination": "half a plane of Ca, with As at 1.38 Å beneath it as cut"}, "method": {"name": "r²SCAN on a slab", "program": "dft", "known_error": "In our r²SCAN tests on four faces of Fe and Ni, work functions were 0.25 to 1.0 eV too low, and Fe's mean surface energy matched measurement; other magnets' are untested."}, "notes": ["Those differ slightly, which adds to the error of any difference between the runs, and can by itself fail a check.", "The slab was started in the crystal's magnetic order, and no other was tried at the face.", "The surface stress is rough: in our test on one face of a metal, it went from 0.8 to 1.9 N/m with the mesh and the thickness.", "The moments are sizes, for each element's outermost atoms, however deep those lie. Each is within a sphere whose radius is about 0.4 of its atom's shortest bond, so a change in that bond at the face changes the value by that alone.", "The cut leaves half of one plane on each side, and a face that ends in a whole plane can have very different values.", "The cut breaks 24.9 Ca–As (3.15 Å) and 6.2 As–As (2.75 Å) bonds per nm², for the two new faces together.", "The slab is bare and stoichiometric. A learned potential (PET-OMat) chose its cut and starting positions, from which r²SCAN relaxed it. A reconstruction may have been missed, and no other thickness was tried.", "The remaining notes are on the crystal's structure and ground state.", "r²SCAN puts the magnetic metals Cr, Fe and Co too low in energy beside many of their compounds, so one that has been made can seem unstable, most of all where that element is among its competing phases.", "r²SCAN can give a metal moments that are too large, or that the real one lacks, and can choose the wrong order."], "structure": {"cell": {"a": 4.005, "c": 10.099}, "sites": [["Ca", "2a", 0, 0, 0], ["Co", "4d", 0, 0.5, 0.25], ["As", "4e", 0, 0, 0.3638]], "relaxed_in": "r²SCAN", "starting_structure": "a calculated one from the Materials Project", "slab": {"atoms": 30, "thickness_A": 15.1, "surface_cell": {"a": 5.66, "b": 5.66, "gamma": 90.0}}}, "values": {"surface_energy_J_per_m2": 0.84, "work_function_eV": 1.92, "tensile_surface_stress_averaged_over_directions_N_per_m": 1.4, "outer_atoms_move_out_from_slab_middle_A": {"Ca": -0.35}, "moment_within_spheres_of_topmost_atoms_μB": {"Co": 0.84}, "their_moment_within_spheres_in_the_crystal_μB": {"Co": 0.86}}, "ground_state": {"method": "r²SCAN", "program": "dft", "energy_above_hull_meV_per_atom": 1, "magnetic_order": "ferromagnetic"}, "notes_on_the_results": {"notes": ["Another cut of this face gives 0.89 J/m², as the mean of its two sides."]}, "run_times": {"this_property": ["The learned potential PET-OMat, first guess at the structure, which DFT may not use (5 atoms): 6 s on 4 vCPUs (Intel Xeon).", "The learned potential PET-OMat, screening and relaxations of candidate slabs, 3 runs (at most 96 atoms): from 40 s (1 face) to 1.9 min (12 faces) on 16 vCPUs (AMD EPYC), summing to 3.2 min.", "r²SCAN relaxation in a fixed cell, 2 runs (spin-polarised, cell with vacuum): 6.5 min (15 atoms, 81 k-points, 9 steps) and 23 min (20 atoms, 45 k-points, 5 steps) on 16 vCPUs (AMD EPYC).", "r²SCAN single point, 8 runs (spin-polarised): from 28 s (5 atoms, 3,528 k-points) to 2.6 min (30 atoms, 100 k-points, cell with vacuum) on 16 vCPUs (AMD EPYC), summing to 11 min.", "r²SCAN single point, 2 runs (5 atoms, 2,548 k-points, spin-polarised): 75 s to 2.4 min each on 4 vCPUs (AMD EPYC).", "r²SCAN relaxation in a fixed cell, 3 runs (spin-polarised, cell with vacuum): from 50 s (15 atoms, 81 k-points, 9 steps) to 2.3 min (30 atoms, 36 k-points, 6 steps) on 16 vCPUs (AMD EPYC), summing to 4.9 min.", "Together these used 13 vCPU-hours.", "These runs were for 5 cuts of its faces together."]}}